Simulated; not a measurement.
{"formula": "BaCa(CO3)2", "space_group": "P2_1/m", "property": "lattice thermal conductivity", "of": {"temperature_K": 300}, "method": {"name": "the phonons' Boltzmann equation with three-phonon, four-phonon and isotope scattering, and wave-like tunnelling between branches, on forces from r²SCAN", "program": "The DFT code, and phono3py 4.13, with our own scripts for the force constants, the four-phonon rates and the isotopes' scattering", "known_error": "In our test of r²SCAN near 300 K on 44 crystals that are bonded in three dimensions, it lay typically 13% above single crystals' measured values and 50% above polycrystals', and one in ten was off by a factor of 2. Our first tests had four-phonon rates from the quartic constants alone. With this record's method, on r²SCAN's or r²SCAN+rVV10's forces from the DFT code, 68 crystals' conductivities near 300 K lay a median of 12% above their measured values, and missed them by a factor of 1.3 on average. Most of those have no molecular ion."}, "notes": ["The conductivity is a mean over directions, for the perfect lattice as it is at 0 K, whether or not that survives to this temperature.", "The force constants were fitted to the forces in 70 randomly displaced supercells, with Born charges found by perturbation theory with r²SCAN.", "The strongest bonds set the cubic forces' share, which says little of a loosely held atom.", "The carriers' medians are weighted by the heat that each mode carries, and that of the free path needn't be the product of the other two. These medians follow whichever modes still carry the heat, so more scattering can raise them.", "Branches are counted from the lowest at each wavevector.", "The phonons' mesh has 315 wavevectors, and a listed mode's share of the heat is that of all its equivalent wavevectors together. The modes nearest Γ also stand for the longer waves that the mesh misses, so their shares, and those of the lowest frequencies, depend on the mesh.", "Tunnelling between branches is in the conductivity, and is left out of the shares of the heat and of the medians.", "The grains' walls are taken to scatter every phonon. The values by axis within one grain have the bulk crystal's tunnelling.", "An element's sites are numbered in the order in which the structure lists them.", "Wavevectors q are in the reciprocal axes of the conventional cell.", "The remaining notes are on the crystal's structure and ground state.", "The gap in r²SCAN is typically 20 to 30% too narrow, by our tests."], "structure": {"cell": {"a": 6.541, "b": 5.249, "c": 8.094, "beta": 106.21}, "sites": [["Ba", "2e", 0.2102, 0.25, 0.3518], ["Ca", "2e", 0.3038, 0.25, 0.8767], ["C", "2e", 0.7478, 0.25, 0.399], ["C", "2e", 0.7531, 0.25, 0.8854], ["O", "2e", 0.64, 0.25, 0.5085], ["O", "2e", 0.9374, 0.25, 0.8638], ["O", "4f", 0.1923, 0.5382, 0.6538], ["O", "4f", 0.3475, 0.5394, 0.1064]], "relaxed_in": "r²SCAN", "starting_structure": "a measured one from the Crystallography Open Database"}, "values": {"conductivity_W_per_m_K": 1.5, "conductivity_by_axis_W_per_m_K": {"a": 1.5, "b": 1.8, "c": 1.2}, "principal_conductivities_W_per_m_K": [1.1, 1.5, 1.8], "isotopically_pure_conductivity_W_per_m_K": 1.5, "conductivity_in_100_nm_grains_W_per_m_K": 1.3, "conductivity_by_axis_within_one_100_nm_grain_W_per_m_K": {"a": 1.3, "b": 1.6, "c": 0.99}, "frequency_below_which_heat_is_carried_in_100_nm_grains_cm-1": {"50%": 56, "90%": 210}, "percent_of_heat_by_the_lowest_three_branches_in_100_nm_grains": 61, "lattice_thermal_diffusivity_mm2_per_s": 0.74, "isochoric_heat_capacity_MJ_per_m3_K": 2.02, "heat_carriers": {"median_free_path_nm": 9.0, "median_speed_km_per_s": 2.2, "median_lifetime_ps": 4.0, "percent_of_heat_capacity_that_carries_half_the_heat": 0.94}, "frequency_below_which_heat_is_carried_cm-1": {"50%": 51, "90%": 196}, "percent_of_heat_by_frequency_cm-1": {"0 to 50": 47, "50 to 100": 28, "100 to 150": 9, "150 to 200": 6, "200 to 250": 4, "250 to 300": 2, "over 300": 4}, "percent_of_heat_by_branch": {"1": 24, "2": 23, "3": 20, "4": 3, "5": 2, "6": 2, "7 to 60": 26}, "modes_that_carry_the_most_heat": [{"branch": 1, "at": "q = (0, 0, 1/5)", "equivalent_wavevectors": 2, "frequency_cm-1": 22, "speed_km_per_s": 2.6, "lifetime_ps": 32, "percent_of_heat": 3.8}, {"branch": 3, "at": "q = (0, 1/9, 0)", "equivalent_wavevectors": 2, "frequency_cm-1": 43, "speed_km_per_s": 5.7, "lifetime_ps": 8.2, "percent_of_heat": 3.7}, {"branch": 3, "at": "q = (0, 0, 1/5)", "equivalent_wavevectors": 2, "frequency_cm-1": 38, "speed_km_per_s": 4.2, "lifetime_ps": 11, "percent_of_heat": 3.5}, {"branch": 1, "at": "q = (0, 1/9, 1/5)", "equivalent_wavevectors": 4, "frequency_cm-1": 25, "speed_km_per_s": 2.3, "lifetime_ps": 19, "percent_of_heat": 2.7}, {"branch": 3, "at": "q = (1/7, 1/9, 0)", "equivalent_wavevectors": 4, "frequency_cm-1": 52, "speed_km_per_s": 4.2, "lifetime_ps": 5.4, "percent_of_heat": 2.5}, {"branch": 3, "at": "q = (1/7, 0, 0)", "equivalent_wavevectors": 2, "frequency_cm-1": 40, "speed_km_per_s": 4.5, "lifetime_ps": 8.0, "percent_of_heat": 2.4}, {"branch": 1, "at": "q = (1/7, 0, 0)", "equivalent_wavevectors": 2, "frequency_cm-1": 20, "speed_km_per_s": 2.5, "lifetime_ps": 25, "percent_of_heat": 2.4}, {"branch": 2, "at": "q = (0, 1/9, 0)", "equivalent_wavevectors": 2, "frequency_cm-1": 24, "speed_km_per_s": 3.3, "lifetime_ps": 15, "percent_of_heat": 2.2}], "heat_capacity_weighted_anharmonic_linewidth_percent_of_frequency": 3.9, "cubic_forces_at_classical_thermal_displacements_percent_of_harmonic": 13, "four_phonon_percent_of_heat_carrying_phonons_scattering": 13, "tunnelling_percent_of_conductivity": 22}, "ground_state": {"method": "r²SCAN", "program": "dft", "energy_above_hull_meV_per_atom": 0, "magnetic_order": "none"}, "notes_on_the_results": {"notes": ["The isotopes' scattering is by Tamura's formula, with each atom's density of modes from our own sum over 16,666 wavevectors, in place of phono3py's widths.", "The four-phonon rates are our own sum of the golden rule. Beside the quartic constants, their amplitude has the cubic ones in second order, which cancel much of the quartic term where stiff bonds swing.", "Resonances, which the three-phonon rates already count, are subtracted from the four-phonon ones, and a rate that then falls below zero is set to zero.", "The direction of the lowest principal value lies 6° from the normal to a and b.", "The conductivity would be 13% higher without four-phonon scattering, and unchanged in the relaxation-time approximation.", "Our own correction for the longest sound waves, which phono3py's mesh samples poorly, gives 13% of the conductivity.", "Tunnelling isn't calculated again for the mean values without four-phonon scattering, with one isotope of each element and in grains, but is held at 0.33 W/(m K).", "By the fitted force constants, the lowest optical mode at Γ is 72 cm⁻¹, with 67% of its kinetic energy on Ba and 19% on O; and the lowest mode of the waves that double the cell, at q = (0, 0, 1/2), is 46 cm⁻¹, moving the atoms mostly along b, with 73% of its kinetic energy on Ba and 21% on O (15% on O3).", "A separate calculation of its harmonic spectrum, by frozen waves, found no imaginary mode at its own wavevectors."]}, "run_times": {"this_property": ["Drawing of randomly displaced supercells: 2 s on 4 vCPUs (AMD EPYC).", "r²SCAN single point, 68 runs: from 7 s (100 atoms, 2 k-points) to 20 s (100 atoms, 2×2×2 k-mesh) on 16 vCPUs (AMD EPYC), summing to 12 min.", "r²SCAN single point, 6 runs (60 atoms, 4 k-points): 17 to 22 s each on 4 vCPUs (AMD EPYC), summing to 1.9 min.", "r²SCAN DFPT permittivity and Born charges with their ground state (20 atoms, 36 k-points, further k-points of its own for the field's response): 12 s on 16 vCPUs (AMD EPYC).", "phono3py and our own script, phonon Boltzmann transport with three-phonon scattering and randomly sampled four-phonon processes, after a fit of force constants to given forces (20 atoms, 315 three-phonon q-points): 17 min on 16 vCPUs (AMD EPYC).", "Together these used 7.8 vCPU-hours."]}}